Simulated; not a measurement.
{"formula": "CuFeV2O7", "space_group": "C2", "property": "refractive index and optical absorption", "method": {"name": "r²SCAN+U by independent particles, moved to HSE06's gap, without excitons, local fields, phonons or spin–orbit coupling", "program": "dft", "known_error": "We have no test on magnets, and in our tests on 54 other crystals with direct gaps over 1.2 eV, it missed the refractive index measured below the gap by 3% on average."}, "notes": ["HSE06 can hold up moments and open a false gap in a compound that is really a metal, as many with one d electron or a mixed valence are.", "The onsets share the error of HSE06's gap. In our tests on 44 magnetic insulators of 3d metals, HSE06 missed the measured gap, mostly an edge of absorption, by 0.7 eV on average, and was usually too wide.", "The remaining notes are on the crystal's structure and ground state.", "r²SCAN binds monovalent Cu in oxides too weakly against divalent Cu and the metal, by about 0.1 eV for each Cu atom in our test against measurement. So it makes Cu₂O unstable against CuO and Cu, though the real one is stable.", "In our tests on oxides, the gap in r²SCAN with a U missed measured ones by 0.5 eV on average, and was about as often too wide as too narrow.", "r²SCAN+U can choose the wrong magnetic order, or give one to a crystal that really has none."], "caution": "Some of these results are doubtful; see the notes after them.", "structure": {"cell": {"a": 6.806, "b": 8.171, "c": 4.951, "beta": 105.97}, "sites": [["Cu", "2a", 0, 0, 0], ["Fe", "2a", 0, 0.3726, 0], ["V", "4c", 0.2161, 0.7196, 0.4058], ["O", "2b", 0, 0.7921, 0.5], ["O", "4c", 0.0966, 0.1917, 0.2797], ["O", "4c", 0.158, 0.5353, 0.2584], ["O", "4c", 0.2493, 0.8609, 0.1612]], "relaxed_in": "r²SCAN+U (U = 2.5 eV on Fe and 1 eV on V)", "starting_structure": "a calculated one from the Open Quantum Materials Database"}, "values": {"refractive_index_at_long_wavelengths": 2.72, "electronic_permittivity": 7.4, "refractive_index_at_589_nm": 2.83, "refractive_index_at_589_nm_by_polarisation": {"at 23° from a": 2.32, "at 39° from c": 2.96, "along b": 3.17}, "birefringence_at_long_wavelengths": 0.619, "birefringence_at_589_nm": 0.848, "abbe_number": null, "onset_of_direct_absorption_at_1_per_μm_eV": 1.39, "onset_above_band_gap_eV": 0.02, "onset_of_direct_absorption_at_10_per_μm_eV": 1.43, "direct_absorption_at_589_nm_per_μm": 15, "efficiency_of_an_ideal_solar_cell_0.5_μm_thick_by_direct_absorption_percent": 33.0}, "ground_state": {"method": "r²SCAN+U", "program": "dft", "energy_above_hull_meV_per_atom": 12, "magnetic_order": "antiferromagnetic"}, "notes_on_the_results": {"notes": ["Every transition is moved up by 0.81 eV, which makes the least direct gap 1.39 eV, as in HSE06. That is also its band gap, to within 0.02 eV.", "The transition across r²SCAN+U's least direct gap is weak: its Kane energy 2|p|²/m is 0.06 eV, as a mean over polarisations. No transition at that point up to 3.0 eV higher has a mean Kane energy of 1 eV. But absorption is strong just above that gap, so the transition across the least direct gap doesn't describe the edge.", "The polarisations' onsets lie close together: their spread, from where one reaches 1 per μm to where all do, is 0.07 eV.", "Up to 8 eV, the mean ε₂, smoothed by 0.1 eV, has peaks of 5.6 at 1.5 eV, 6.0 at 2.4 eV, 6.2 at 4.6 eV and 5.1 at 6.8 eV.", "Light of 589 nm lies above the direct gap, so the index there is the real part of a complex one, which we haven't tested and which can change fast with the wavelength. The mean index doesn't rise from 656 nm to 486, where it is 2.81 and 2.11, so it has no Abbe number.", "Sunlight (AM1.5G) offers 34.0 mA/cm² above the band gap of 1.37 eV, of which a film 500 nm thick on a mirror, with no reflection at its front, absorbs 33.4. With only the radiative loss of a perfect absorber with that gap, a film's efficiency would be 33.0%. That is as uncertain as the absorption near the edge.", "The shift exceeds the gap that it corrects, so the strength of the absorption near the edge is uncertain. Where that absorption is strong, the index is uncertain too, even at long wavelengths. In a magnet one shift for all transitions is crude, and those within an ion's own shell, which colour many such crystals, are missing."]}, "run_times": {"this_property": ["HSE06 single point with band energies (22 atoms, 36 k-points, bands at 6 k-points, spin-polarised): 64 s on 16 vCPUs (AMD EPYC).", "r²SCAN+U single point with independent-particle optics (22 atoms, 144 k-points, 72-point k-mesh for the optics, 193 bands, k·p interpolation between the k-points, spin-polarised): 1.7 min on 16 vCPUs (AMD EPYC).", "r²SCAN+U single point with independent-particle optics (22 atoms, 144 k-points, 1 k-point for the optics, 58 empty bands, spin-polarised): 47 s on 16 vCPUs (AMD EPYC).", "Together these used 57 vCPU-minutes."]}}